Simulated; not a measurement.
{"formula": "Ba2Sn4Bi5", "space_group": "C2/m", "property": "optical response and colour of a metal", "method": {"name": "r²SCAN+rVV10", "program": "dft", "known_error": "In our tests on 21 metals, its reflectance near 633 nm missed the measured one by 4 percentage points in the median, but by 19 to 28 in copper, TiN and AuAl₂, and in an earlier test by 38 in VN."}, "notes": ["The spectrum is that of independent particles, without local fields or spin–orbit coupling. The free electrons' damping isn't calculated, but taken as 0.1 eV. The transitions between bands are smeared by 0.1 eV, and their lifetimes, which would smooth peaks and dips, are left out.", "A reflectance is a flat surface's at normal incidence, and the colour is that of its mirror reflection in daylight. They and ε are means over polarisations. The film is free-standing and has that mean ε, and the sunlight is AM1.5G. The sphere is far smaller than the wavelength, and a value for a range is a mean over photon energy.", "The lowest plasmon is taken as the first energy at which ε₁ rises through zero with an ε₂ under 2, or under 5 if that zero is sharp. The strongest peak of energy loss can lie far higher. Over 8 eV ε₁ often grazes zero, so the plasmon can be many eV wide, and another zero could have counted. Its energy hasn't been tested against measurement."], "structure": {"cell": {"a": 13.03, "b": 6.93, "c": 10.324, "beta": 125.21}, "sites": [["Ba", "4i", 0.2389, 0, 0.7414], ["Sn", "4i", 0.286, 0, 0.1209], ["Sn", "4i", 0.2854, 0, 0.4017], ["Bi", "2a", 0, 0, 0], ["Bi", "8j", 0.0361, 0.2391, 0.3064]], "relaxed_in": "r²SCAN+rVV10", "starting_structure": "a calculated one from the Alexandria database"}, "values": {"unscreened_plasma_energy_of_free_electrons_eV": 3.95, "least_unscreened_plasma_energy_over_polarisations_eV": 3.05, "polarisation_of_plasmon_and_onset": "in the direction in which the crystal conducts best", "lowest_plasmon_eV": 11.15, "interband_onset_eV": null, "reflectance_percent": {"450 nm": 62, "550 nm": 64, "633 nm": 65, "650 nm": 65}, "permittivity_at_633_nm": {"ε1": -9.9, "ε2": 22}, "interband_ε2": {"0.5 eV": 87, "0.75 eV": 64, "1 eV": 49, "1.25 eV": 36, "1.5 eV": 29, "2 eV": 21, "3 eV": 11, "5 eV": 5.2}, "plasmonic_quality_−ε1/ε2_at_633_nm": 0.46, "colour_CIELAB": {"L*": 84, "a*": 0, "b*": 2, "C*": 2}, "sunlight_absorbed_by_an_opaque_piece_percent": 33, "daylight_through_a_10_nm_film_percent": 22, "width_of_hyperbolic_range_eV": 0.0, "absorption_of_a_small_sphere_in_water_um2_per_um3": {"400 to 700 nm": 16, "700 to 1350 nm": 3.9}, "mean_interband_ε2_from_800_to_2500_nm": 50}, "ground_state": {"method": "r²SCAN+rVV10", "program": "dft", "energy_above_hull_meV_per_atom": 134, "magnetic_order": "none"}, "notes_on_the_results": {"notes": ["The free electrons' plasma energy is 3.95 eV (4.3 at 57° from a, 4.3 along b and 3.1 at 22° from c). The plasmon is given for light polarised in the direction in which the crystal conducts best. With the transitions between bands, the lowest plasmon lies at 11.15 eV, where that polarisation's ε₁ rises through zero and ε₂, with the free electrons' part, is 0.55.", "For light polarised in the direction in which the crystal conducts best, the ε₂ of the transitions between bands is already over 1 at 0.3 eV, the lowest energy that is looked at, so no onset is given. A clear window, in which it stays under 1 just above the plasmon, is looked for only where the plasmon lies under 5 eV.", "At 633 nm, by axis, ε is −18 + 21i at 48° from a, −10 + 22i along b and −1.0 + 22i at 13° from c. Depending on the polarisation, the reflectance runs from 56 to 73%, a contrast of 17 points.", "The absorption of a small sphere of it in water has no strong, clear peak between 0.5 and 5 eV, but rises to 100 μm² per μm³ by 5 eV. The sphere's plasmon needs ε₁ near −3.5 and a small ε₂.", "From 0.69 eV to 1.56 eV, ε₁ is negative for one polarisation and positive for another. But to count as hyperbolic it has to be larger in size than ε₂ in both, and no such range is 0.05 eV wide. Within that stretch it comes nearest at 0.88 eV, where ε is −38 + 77i at 59° from a and 3.3 + 42i at 24° from c."]}, "run_times": {"this_property": ["r²SCAN+rVV10 single point with independent-particle optics (11 atoms, 192 k-points, 188 bands, k·p interpolation between the k-points): 55 s on 16 vCPUs (AMD EPYC)."]}}